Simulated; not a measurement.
{"formula": "BaPt3As3", "space_group": "Pm-3n", "property": "relaxed structure and formation energy", "method": {"name": "r²SCAN", "program": "our DFT code", "known_error": "On compounds other than oxides and halides in our tests, it missed measured formation enthalpies by 0.06 eV per atom and volumes by 1.6% on average. Its competing phases and elements may have used any of our builds. Put on one zero, their energies agreed within 0.13 meV per atom in nine of ten, but about one magnetic run in fifty ended in another state."}, "notes": ["A learned potential took the relaxation's first steps, and DFT finished it. No distortion of lower symmetry was looked for, except any that an order of spins or orbitals brings, so the crystal may be unstable against one.", "The values with spin–orbit coupling rest on a further run, with no atom moved. All the others leave it out. In our tests on six compounds, our DFT code and VASP differed by 0.01 eV per atom on average in the coupling's effect on the formation energy.", "The hull is built from a list of measured and predicted phases of these elements, in the same method. Most of those were relaxed by a learned potential and then loosely by DFT, which in a few left the potential's cell as it was.", "In our tests the cohesive energies of 22 transition metals missed by 0.4 eV per atom on average, and a compound carries its elements' errors in proportion.", "The states at the Fermi level are averaged over about 0.1 eV.", "The formation energy is relative to bcc Ba, fcc Pt and black As (not its usual form).", "Our list of phases has no other structure of this formula, so none was compared."], "structure": {"cell": {"a": 6.887}, "sites": [["Ba", "2a", 0, 0, 0], ["Pt", "6c", 0.25, 0, 0.5], ["As", "6d", 0.25, 0.5, 0]], "relaxed_in": "r²SCAN", "before_relaxation": {"source": "a calculated one from the Alexandria database", "space_group": "Pm-3n", "cell": {"a": 6.957}, "sites": [["Ba", "2a", 0, 0, 0], ["Pt", "6c", 0.25, 0, 0.5], ["As", "6d", 0.25, 0.5, 0]]}}, "values": {"formation_energy_eV_per_atom": -0.683, "energy_above_hull_meV_per_atom": 129, "cohesive_energy_eV_per_atom": 4.64, "band_gap_eV": 0.0, "states_at_fermi_level_per_eV_per_atom": 0.65, "unenhanced_sommerfeld_coefficient_mJ_per_K2_per_mol_of_atoms": 1.54, "density_g_per_cm3": 9.63, "volume_Å3_per_atom": 23.33, "magnetic_order": "none", "formation_energy_with_spin_orbit_eV_per_atom": -0.66, "band_gap_with_spin_orbit_eV": 0.0, "states_at_fermi_level_with_spin_orbit_per_eV_per_atom": 0.66, "dimensions_of_bonding": 3, "is_polar": false, "nearest_neighbours_Å": {"Pt–As": 2.43, "Ba–Pt": 3.85}, "neighbours": {"Ba": "12 Pt at 3.85 Å and 12 As at 3.85 Å [BaAs₁₂ icosahedron]", "Pt": "4 As at 2.43 Å, 2 Pt at 3.44 Å and 4 Ba at 3.85 Å [PtAs₄ tetrahedron, angles 90 to 120°]", "As": "4 Pt at 2.43 Å and 4 Ba at 3.85 Å"}, "lowest_mixture_of_other_formulas": [{"formula": "BaPt4As6", "space_group": "C2/c", "share_of_atoms": 0.667, "formation_energy_eV_per_atom": -0.776, "structure_is_from": "the Materials Project"}, {"formula": "Ba2Pt8As", "space_group": "Amm2", "share_of_atoms": 0.191, "formation_energy_eV_per_atom": -0.677, "structure_is_by_analogy": true}, {"formula": "BaPtAs", "space_group": "P2_13", "share_of_atoms": 0.143, "formation_energy_eV_per_atom": -1.157, "structure_is_from": "the Materials Project"}], "energy_above_that_mixture_meV_per_atom": 129}, "notes_on_the_results": {"notes": ["Through its 12 As, Ba shares faces with 8 Ba and 12 Pt, edges with 6 Ba, and corners with 12 Pt. Through its 4 As, Pt shares faces with 4 Ba, edges with 2 Pt, and corners with 4 Ba and 8 Pt (Pt–As–Pt 120°).", "No lower state came from starting with parallel or opposed spins."]}, "run_times": {"relaxation_and_ground_state": ["The learned potential PET-MAD, first guess at the structure, which DFT may not use (14 atoms): 11 s on 4 vCPUs (AMD EPYC).", "Our DFT code, r²SCAN single point, 10 runs (14 atoms): from 10 s (128 k-points, light settings) to 36 s (5×5×5 k-mesh, spin-polarised, light settings) on 4 vCPUs (Intel Xeon), summing to 3.3 min.", "Our DFT code, r²SCAN single point, 3 runs (28 atoms, spin-polarised, light settings): from 21 s (4×4×4 k-mesh) to 36 s (54 k-points) on 16 vCPUs (Intel Xeon), summing to 80 s.", "Our DFT code, r²SCAN relaxation (14 atoms, 128 k-points, 4 steps): 9 s on 16 vCPUs (Intel Xeon).", "Our DFT code, r²SCAN single point with band energies (14 atoms, 128 k-points, bands at 48 k-points): 15 s on 16 vCPUs (Intel Xeon).", "Our DFT code, r²SCAN single point with density of states (14 atoms, 54 k-points, 432-point k-mesh for the density of states): 18 s on 4 vCPUs (Intel Xeon).", "Our DFT code, r²SCAN+SOC single point with density of states (14 atoms, 54 k-points, 432-point k-mesh for the density of states): 23 s on 16 vCPUs (Intel Xeon).", "Together these used 49 vCPU-minutes."]}}